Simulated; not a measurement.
{"formula": "K4ThO4", "space_group": "C2/m", "property": "band gap", "method": {"name": "HSE06, without phonons or spin–orbit coupling, but for the values that name the coupling", "program": "dft", "known_error": "In our tests on 150 semiconductors to which it gave 1 to 4 eV, HSE06 missed the measured gap by 0.3 eV on average, and was up to about 1 eV too narrow in ionic ones."}, "notes": ["The change that spin–orbit coupling makes to the gap is from HSE06 made self-consistent with it.", "In our tests on 16 gaps under 4 eV, HSE06 with the coupling was 0.2 eV narrower than measured on average, and it can be 1 eV narrower in an ionic crystal.", "Coordinates of k are in the reciprocal axes of the conventional cell."], "values": {"band_gap_eV": 2.59, "gap_type": "indirect", "valence_top_at": "zone-boundary point k = (1, 0, 0)", "conduction_bottom_at": "Γ", "least_direct_gap_eV": 2.74, "least_direct_gap_at": "Γ", "band_gap_with_spin_orbit_eV": 2.47, "least_direct_gap_with_spin_orbit_eV": 2.63}, "structure": {"cell": {"a": 12.825, "b": 3.754, "c": 9.069, "beta": 120.63}, "sites": [["K", "4i", 0.2082, 0, 0.823], ["K", "4i", 0.373, 0, 0.5965], ["Th", "2a", 0, 0, 0], ["O", "4i", 0.1795, 0, 0.2561], ["O", "4i", 0.4317, 0, 0.096]], "relaxed_in": "r²SCAN", "starting_structure": "a calculated one from the Alexandria database"}, "ground_state": {"method": "r²SCAN", "program": "dft", "energy_above_hull_meV_per_atom": 25, "band_gap_eV": 1.71, "band_gap_with_spin_orbit_eV": 1.6, "magnetic_order": "none"}, "run_times": {"this_property": ["HSE06 single point with band energies (9 atoms, 54 k-points, bands at 4 k-points): 14 s on 16 vCPUs (AMD EPYC).", "HSE06 single point (9 atoms, 24 k-points): 5 s on 16 vCPUs (AMD EPYC).", "HSE06+SOC single point (9 atoms, 24 k-points): 23 s on 16 vCPUs (AMD EPYC).", "Together these used 11 vCPU-minutes."]}}